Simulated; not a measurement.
{"formula": "YMnInSe3", "space_group": "Cmcm", "property": "magnetic ground state among collinear orders", "method": {"name": "r²SCAN+rVV10", "program": "dft", "known_error": "On insulators without a U in our tests, it told rightly whether a magnet has a net moment or is an antiferromagnet in 124 of 135, missed measured ordered moments by 0.4 μB on average, and gave an order to 9 of 22 that really have none. Its competing phases and elements may have used one too. Put on one zero, their energies agreed within 0.13 meV per atom in nine of ten, but about one magnetic run in fifty ended in another state."}, "notes": ["The moments are spins alone, and a site's is that within a sphere whose radius is about 0.4 of its atom's shortest bond.", "Without a U, the gap in r²SCAN+rVV10 of a compound with moments on an open d shell can be several times too narrow."], "caution": "Some of these results are doubtful; see the notes after them.", "values": {"magnetic_order": "antiferromagnetic", "kind_of_order_is_decided_in_this_method": true, "net_moment_μB_per_formula_unit": 0.0, "site_moments_μB": {"Mn": [4.1, -4.1]}, "list_of_orders": [{"order": "the ground state's order (spins opposed in all of the Mn–Mn pairs at 4.13 Å, none at 5.67 Å and half at 7.31 Å)", "energy_meV_per_magnetic_atom": -73}, {"order": "spins opposed in all of the Mn–Mn pairs at 4.13 Å, half at 5.67 Å and half at 7.31 Å", "energy_meV_per_magnetic_atom": -64}, {"order": "spins opposed in all of the Mn–Mn pairs at 4.13 Å, all at 5.67 Å and half at 7.31 Å", "energy_meV_per_magnetic_atom": -54}, {"order": "spins opposed in none of the Mn–Mn pairs at 4.13 Å, all at 5.67 Å and all at 7.31 Å", "energy_meV_per_magnetic_atom": -41}, {"order": "parallel spins", "energy_meV_per_magnetic_atom": 0}]}, "structure": {"cell": {"a": 4.108, "b": 14.077, "c": 10.986}, "sites": [["Y", "4a", 0, 0, 0], ["Mn", "4c", 0, 0.4548, 0.25], ["In", "4c", 0, 0.7464, 0.25], ["Se", "4c", 0, 0.063, 0.25], ["Se", "8f", 0, 0.3651, 0.0561]], "relaxed_in": "r²SCAN+rVV10", "starting_structure": "a calculated one from the Alexandria database"}, "ground_state": {"method": "r²SCAN+rVV10", "program": "dft", "energy_above_hull_meV_per_atom": 64}, "notes_on_the_results": {"notes": ["By their coarse meshes of k-points, the list's energies can be several meV off.", "Spins are opposed in all of the Mn–Mn pairs at 4.11 Å and in none at 5.64 Å. The spins form alternating (110) layers, 3.9 Å apart.", "This is the lowest state found from nine collinear starts. The list's distances and energies, per Mn, are from rougher runs with fewer k-points, on the structure relaxed from parallel spins. With the two compared states relaxed and with the full k-points, this state lies 77 meV per Mn below parallel spins. The list leaves out further states, from −40 up."]}}